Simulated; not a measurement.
{"formula": "Zr(SeO3)2", "space_group": "P-3m1", "property": "band gap under pressure", "method": {"name": "r²SCAN+rVV10, from cells of slightly less and more volume with the shape and atoms relaxed, at 0 K", "program": "dft", "known_error": "In our tests of r²SCAN on nine mostly stiff crystals without moments, the gap's dE/d ln V was on average 1.0 eV from the measured one and its dE/dP 7 meV per GPa, though a soft crystal's error per GPa can be many times that."}, "notes": ["Its molecules, chains or layers are only weakly bound to one another, so the modulus, and any slope per GPa, is rough.", "The remaining notes are on the crystal's structure and ground state.", "The gap in r²SCAN+rVV10 is typically 20 to 30% too narrow, by our tests."], "caution": "Some of these results are doubtful; see the notes after them.", "values": {"gap_slope_with_pressure_meV_per_GPa": null, "gap_slope_with_log_volume_eV": null, "least_direct_gap_slope_with_log_volume_eV": null, "hydrostatic_bulk_modulus_GPa": 24.3}, "structure": {"cell": {"a": 5.553, "c": 5.243}, "sites": [["Zr", "1a", 0, 0, 0], ["Se", "2d", "1/3", "2/3", 0.3681], ["O", "6i", 0.176, 0.824, 0.2264]], "relaxed_in": "r²SCAN+rVV10", "starting_structure": "a calculated one from the Alexandria database"}, "ground_state": {"method": "r²SCAN+rVV10", "program": "dft", "energy_above_hull_meV_per_atom": 42, "band_gap_eV": 4.43, "magnetic_order": "none"}, "notes_on_the_results": {"notes": ["With 2% less and more volume (steps of 0.02 in ln V), and the shape and atoms relaxed, the pressure changes by +0.53 and −0.44 GPa, which is a bulk modulus of 24.3 GPa. Each 1% of volume changes a by 0.03% and c by 0.95%.", "The r²SCAN+rVV10 gap changes by +17 meV when squeezed and by −8 meV when stretched. Those make no single slope. The squeezed side alone gives a dE/d ln V of −0.84 eV and the stretched side −0.40, and neither counts as a result.", "The least direct gap changes by +5 meV when squeezed and by −19 meV when stretched. Those make no single slope. The squeezed side alone gives a dE/d ln V of −0.25 eV and the stretched side −0.97, and neither counts as a result.", "A small strain leads to a lower energy, so the structure may be unstable, and these results are for it with its symmetry kept.", "The remaining notes are on the crystal's structure and ground state.", "The crystal lies 42 meV per atom above another structure of this formula, one built by analogy with a form of TiSe₂O₆, in space group P2_1/c."]}, "run_times": {"this_property": ["r²SCAN+rVV10 relaxation in a fixed cell, 5 runs (9 atoms, 336 k-points): from 6 s (1 step) to 10 s (5 steps) on 16 vCPUs (AMD EPYC), summing to 38 s.", "r²SCAN+rVV10 single point with band energies, 3 runs (9 atoms, 80 k-points, bands at 25 k-points): 7 to 8 s each on 4 vCPUs (AMD EPYC), summing to 22 s.", "Together these used 12 vCPU-minutes."]}}